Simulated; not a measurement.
{"formula": "BaF2", "space_group": "Pnma", "property": "point defect", "of": {"defect": "K on Ba's site"}, "method": {"name": "r²SCAN supercell at one k-point, searched from several starting structures in PBEsol, corrected for its size, and set against HSE06's band edges", "program": "VASP 6.6.1, with our DFT code for the band edges and the permittivity, and pydefect 0.10.1 for the correction", "known_error": "Twenty-four acceptors' levels were 0.26 eV from measured ones on average, and mostly too deep; formation energies were 0.5 eV off for Schottky and Frenkel pairs, nearly all in halides, and a like calculation of neutral oxygen vacancies was 0.8 eV off."}, "notes": ["Charges from +3 to −1 were calculated, in a supercell of 48 atoms whose images lie 10.4 Å apart. There, at one mean-value k-point, away from Γ, VASP relaxed 17 defect structures with PBEsol, and then, with r²SCAN, the best at each charge that the defect held. A relaxation stops, often at its first step in the second functional, once it is predicted to gain under 4 meV more in the first or 8 meV in the second, and that gain is counted. One that runs out of steps may have up to 50 meV left. The size correction (after Kumagai and Oba) uses a static permittivity of 10.1 to 11.3 by axis.", "Only the nearest neighbours are listed, so longer bonds may be left out.", "The remaining notes are on the crystal's structure and ground state.", "A real form can lie above another if it is made at high pressure or temperature. DFT can also misrank two forms, as r²SCAN puts rutile above anatase, and hcp Co above bcc.", "The gap of a halide in r²SCAN is typically 25 to 35% too narrow, by our tests."], "caution": "Some of these results are doubtful; see the notes after them.", "structure": {"cell": {"a": 6.692, "b": 4.042, "c": 7.929}, "sites": [["Ba", "4c", 0.2492, 0.25, 0.1161], ["F", "4c", 0.3578, 0.25, 0.4308], ["F", "4c", 0.4699, 0.25, 0.8305]], "relaxed_in": "r²SCAN", "starting_structure": "a calculated one from the Materials Project"}, "values": {"stable_charges": null, "transition_levels": null, "formation_energy_with_fermi_level_at_valence_band_top_eV": null, "formation_energy_with_fermi_level_in_mid_gap_eV": null}, "ground_state": {"method": "r²SCAN", "program": "our DFT code", "energy_above_hull_meV_per_atom": 20, "magnetic_order": "none"}, "notes_on_the_results": {"notes": ["The band edges are HSE06's, by our DFT code, 9.1 eV apart. Aligned by the mean electrostatic potential, HSE06's valence-band top lies 1.03 eV below r²SCAN's, and its conduction-band bottom 0.34 eV above r²SCAN's, whose gap is 7.75 eV with the supercell's settings. Unless it is said below, a deep level stays put while those edges move, so its depth changes by that edge's shift.", "The defect's levels aren't settled, since at a charge of +1 a run didn't finish or didn't settle.", "The study goes on without counting those runs of the defect, so none of the numbers below is settled. That leaves no calculated state at a charge of +1, though one there may be stable. It may lie far lower, so any formation energy below may be far too high, and any charge beyond those that were calculated is a guess. As the Fermi level rises through the gap, the defect's charge goes from 0 to −1. (0/−1) lies 2.10 eV above the valence-band top and 7.01 eV below the conduction-band bottom: its hole traps itself on a pair of F that were 3.13 Å apart. That comes from the closed shell's own orbital, counted from the band edge, which avoids the self-interaction that spreads such a carrier. This level moves with that edge, so HSE06's shift is no part of its depth.", "At a charge of −1, it has 9 F at 2.59 to 3.20 Å, where Ba had 9 F at 2.60 to 3.02 Å. At a charge of 0 the defect has the trapped hole. It is shared by two F, which close from 3.13 to 2.02 Å and hold 54% and 43% of its orbital.", "Formation energy, not settled: −2.01 eV with the Fermi level in mid-gap (0.45 eV at the valence-band top and −6.57 eV at the conduction-band bottom), under the conditions of growth that favour the defect most, with chemical potentials, counted from the elements at 0 K, of −4.77 eV for K and −10.31 eV for Ba, in equilibrium with F₂ gas at 1000 K and 1 bar and solid KF from the Materials Project. Where the energy is below zero, the defect would form until it had moved the Fermi level.", "At a charge of 0 the defect can capture an electron from the conduction-band bottom, which frees 7.01 eV. Its luminescence isn't settled, since its levels aren't, so these numbers are only for information. The atoms then move, by 6.5 amu^½ Å in mass-weighted distance, and give 2.82 eV to phonons, so the emission peaks at 4.19 eV. Of that relaxation, 0.62 eV is the correction for the cell's size, mostly for the ions' polarisation beyond it. The motion and its forces are only those within the cell. By the forces that set off that motion, the phonons' mean energy is 44 meV, and so the Huang–Rhys factor is 64. That makes the band 0.83 eV wide at half its height in the cold, and 1.00 eV at 300 K. The two states' parabolas cross 1.6 eV up, which is the classical barrier to capture without light. Any error in HSE06's gap passes into these energies.", "These further numbers aren't settled. A state at a charge of +2 isn't counted, since some of the charge is in a band. If it is counted, then by r²SCAN's own states, at +2 and −1, without the trapped one, (+2/−1) lies 0.15 eV above the valence-band top. A carrier in a wide orbital is counted from its band edge there, and moves with it from r²SCAN to HSE06. The energy of so spread a hole depends on the cell. At its one k-point, the perfect crystal's highest filled level lies 0.03 eV below the valence-band top.", "The remaining notes are on the crystal's structure and ground state.", "The crystal lies 20 meV per atom above another structure of this formula, a measured one (COD 9009004) in space group Fm-3m."]}, "run_times": {"this_property": ["Our DFT code, r²SCAN single point (12 atoms, 54 k-points): 9 s on 4 vCPUs (AMD EPYC).", "Our DFT code, HSE06 single point (12 atoms, 45 k-points): 27 s on 16 vCPUs (AMD EPYC).", "Our DFT code, r²SCAN single point with band energies (12 atoms, 108 k-points, bands at 4 k-points): 12 s on 4 vCPUs (AMD EPYC).", "Our DFT code, r²SCAN DFPT Γ-point phonons, permittivity and Born charges with their ground state (12 atoms, 54 k-points, further k-points of its own for the field's response): 25 s on 16 vCPUs (AMD EPYC).", "pydefect, finite-size charge corrections, 26 runs: 2 to 4 s each on 4 vCPUs (AMD EPYC), summing to 60 s.", "Its runs, timed or not, include those on the perfect crystal, and any on an element, but not those behind its hull of competing phases."]}}